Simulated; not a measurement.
{"formula": "Cs2ZrTe3", "space_group": "Cmcm", "property": "electric field gradients and quadrupole couplings", "method": {"name": "r²SCAN+rVV10", "program": "dft", "known_error": "In our tests on 74 crystals, 83 quadrupole couplings of various elements lay typically 10% from the measured ones, and within 25% four times in five, though small ones can be far off."}, "notes": ["The gradients are for atoms at rest. Vzz is the tensor's principal value of largest size. A coupling is the size of eQVzz/h, for the isotope's tabulated quadrupole moment Q (Stone, IAEA, INDC(NDS)-0833, 2021). A site's number counts its element's sites in the structure's order.", "Spin–orbit coupling is left out, which can move the gradients at and beside Te. In our tests it moved some heavy elements' by next to nothing, and Bi's in Bi₂Se₃ by over half.", "The remaining notes are on the crystal's structure and ground state.", "Without spin–orbit coupling, a narrow gap in r²SCAN+rVV10 of a compound of Sb, Te, Hg or Tl can be too wide as well as too narrow."], "caution": "Some of these results are doubtful; see the notes after them.", "structure": {"cell": {"a": 13.583, "b": 10.217, "c": 7.634}, "sites": [["Cs", "8g", 0.1506, 0.1705, 0.25], ["Zr", "4c", 0, 0.582, 0.25], ["Te", "4c", 0, 0.8465, 0.25], ["Te", "8e", 0.3551, 0, 0]], "relaxed_in": "r²SCAN+rVV10", "starting_structure": "a calculated one, made by putting other elements into a structure from the Materials Project or the Crystallography Open Database and relaxing it with the learned potential PET-OMat"}, "values": {"sites": {"Cs": {"Vzz_1e21_V_per_m2": 5.93, "asymmetry": 0.67, "Vzz_axis": "along a", "isotope": "133Cs", "quadrupole_coupling_size_MHz": 0.492, "highest_NQR_line_MHz": 0.1}, "Zr": {"Vzz_1e21_V_per_m2": -3.47, "asymmetry": 0.8, "isotope": "91Zr", "quadrupole_coupling_size_MHz": 14.8, "highest_NQR_line_MHz": 4.04}, "Te1": {"Vzz_1e21_V_per_m2": -4.11, "asymmetry": 0.7}, "Te2": {"Vzz_1e21_V_per_m2": -5.46, "asymmetry": 0.79}}}, "ground_state": {"method": "r²SCAN+rVV10", "program": "dft", "energy_above_hull_meV_per_atom": 0, "magnetic_order": "none"}, "notes_on_the_results": {"notes": ["Where the asymmetry is near 1, Vzz's sign and axis say little."]}, "run_times": {"this_property": ["r²SCAN+rVV10 single point with electric field gradients (12 atoms, 105 k-points): 13 s on 16 vCPUs (Intel Xeon)."]}}